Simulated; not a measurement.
{"formula": "Sr2Ga2Al", "space_group": "C2/m", "property": "optical response and colour of a metal", "method": {"name": "r²SCAN", "program": "dft", "known_error": "In our tests on 21 metals, its reflectance near 633 nm missed the measured one by 4 percentage points in the median, but by 19 to 28 in copper, TiN and AuAl₂, and in an earlier test by 38 in VN."}, "notes": ["The spectrum is that of independent particles, without local fields or spin–orbit coupling. The free electrons' damping isn't calculated, but taken as 0.1 eV. The transitions between bands are smeared by 0.1 eV, and their lifetimes, which would smooth peaks and dips, are left out.", "A reflectance is a flat surface's at normal incidence, and the colour is that of its mirror reflection in daylight. They and ε are means over polarisations. The film is free-standing and has that mean ε, and the sunlight is AM1.5G. The sphere is far smaller than the wavelength, and a value for a range is a mean over photon energy. The dip is the lowest clear local minimum from 390 to 750 nm, and its place is only rough.", "The lowest plasmon is taken as the first energy at which ε₁ rises through zero with an ε₂ under 2, or under 5 if that zero is sharp. The strongest peak of energy loss can lie far higher. Over 8 eV ε₁ often grazes zero, so the plasmon can be many eV wide, and another zero could have counted. Its energy hasn't been tested against measurement."], "values": {"unscreened_plasma_energy_of_free_electrons_eV": 2.67, "least_unscreened_plasma_energy_over_polarisations_eV": 1.7, "polarisation_of_plasmon_and_onset": "in the direction in which the crystal conducts best", "lowest_plasmon_eV": 11.26, "interband_onset_eV": null, "reflectance_percent": {"450 nm": 43, "550 nm": 47, "633 nm": 50, "650 nm": 51}, "permittivity_at_633_nm": {"ε1": -1.8, "ε2": 14}, "dip_in_reflectance": {"wavelength_nm": 420, "reflectance_percent": 42}, "interband_ε2": {"0.5 eV": 33, "0.75 eV": 30, "1 eV": 24, "1.25 eV": 18, "1.5 eV": 19, "2 eV": 13, "3 eV": 11, "5 eV": 5.2}, "plasmonic_quality_−ε1/ε2_at_633_nm": 0.13, "colour_CIELAB": {"L*": 74, "a*": 2, "b*": 5, "C*": 5}, "sunlight_absorbed_by_an_opaque_piece_percent": 49, "daylight_through_a_10_nm_film_percent": 36, "width_of_hyperbolic_range_eV": 0.0, "absorption_of_a_small_sphere_in_water_um2_per_um3": {"400 to 700 nm": 21, "700 to 1350 nm": 6.6}, "mean_interband_ε2_from_800_to_2500_nm": 24}, "structure": {"cell": {"a": 12.126, "b": 4.411, "c": 11.599, "beta": 113.8}, "sites": [["Sr", "4i", 0.108, 0, 0.4015], ["Sr", "4i", 0.2914, 0, 0.8559], ["Ga", "4i", 0.033, 0, 0.9106], ["Ga", "4i", 0.3908, 0, 0.3852], ["Al", "4i", 0.4404, 0, 0.1852]], "relaxed_in": "r²SCAN", "starting_structure": "a calculated one from the Alexandria database"}, "ground_state": {"method": "r²SCAN", "program": "dft", "energy_above_hull_meV_per_atom": 38, "magnetic_order": "none"}, "notes_on_the_results": {"notes": ["The free electrons' plasma energy is 2.67 eV (3.5 along b, 2.5 at 7° from c and 1.7 nearly perpendicular to the bc plane). The plasmon is given for light polarised in the direction in which the crystal conducts best. That polarisation's ε₁ first rises through zero at 1.25 eV, but with an ε₂ of 17 that is too damped to count as a plasmon. The lowest zero that is sharp, or has little loss, is the plasmon at 11.26 eV.", "For light polarised in the direction in which the crystal conducts best, the ε₂ of the transitions between bands is already over 1 at 0.3 eV, the lowest energy that is looked at, so no onset is given. A clear window, in which it stays under 1 just above the plasmon, is looked for only where the plasmon lies under 5 eV.", "At 633 nm, by axis, ε is −6.0 + 17i at 7° from c, −1.4 + 13i along b and 1.9 + 13i nearly perpendicular to the bc plane. Depending on the polarisation, the reflectance runs from 43 to 59%, a contrast of 15 points by the unrounded values.", "The absorption of a small sphere of it in water has no strong, clear peak between 0.5 and 5 eV, but rises to 98 μm² per μm³ by 5 eV. The sphere's plasmon needs ε₁ near −3.5 and a small ε₂.", "From 0.3 eV, the lowest energy that is looked at, to 4.18 eV, ε₁ is negative for one polarisation and positive for another. But to count as hyperbolic it has to be larger in size than ε₂ in both, and no such range is 0.05 eV wide. Within that stretch it comes nearest at 0.64 eV, where ε is −23 + 32i along b and 13 + 17i nearly perpendicular to the bc plane.", "The remaining notes are on the crystal's structure and ground state.", "Another structure of this formula, one from Alexandria in space group C2/m too but with its atoms arranged differently, lies 12 meV per atom below the crystal."]}, "run_times": {"this_property": ["r²SCAN single point with independent-particle optics (10 atoms, 240 k-points, 149 bands, k·p interpolation between the k-points): 42 s on 16 vCPUs (AMD EPYC)."]}}